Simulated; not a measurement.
{"formula": "Y6P5", "space_group": "C2/m", "property": "Bader charges", "method": {"name": "r²SCAN, with Bader's analysis of the density", "program": "our DFT code", "known_error": "In our tests on over 100 crystals, our DFT code's and VASP's mean charges of an element differed by 0.01 e in the median, and by about 0.3 e at most, in perchlorates, where our DFT code's match a calculation with all the electrons."}, "notes": ["A Bader charge is not an oxidation state: in a salt it's usually smaller, and in an alloy it also counts how the atoms share the space.", "Our own script averages the atoms' charges, and gives any maximum of the density on a bond between two like atoms of a non-metal or metalloid to those atoms.", "Electrons between the atoms, as in an electride, count as an atom's unless the density has a maximum there."], "structure": {"cell": {"a": 6.915, "b": 11.961, "c": 6.917, "beta": 109.46}, "sites": [["Y", "4i", 0.2438, 0, 0.7553], ["Y", "8j", 0.245, 0.1705, 0.2472], ["P", "2a", 0, 0, 0], ["P", "4g", 0, 0.3342, 0], ["P", "4h", 0, 0.1667, 0.5]], "relaxed_in": "r²SCAN", "starting_structure": "a calculated one from the Alexandria database"}, "values": {"mean_charges_e": {"Y": 1.7, "P": -1.97}, "mean_basin_volumes_Å3": {"Y": 17.8, "P": 31.4}, "electrons_outside_the_atoms_per_formula_unit": 0.33}, "ground_state": {"method": "r²SCAN", "program": "our DFT code", "energy_above_hull_meV_per_atom": 0, "magnetic_order": "none"}, "notes_on_the_results": {"notes": ["The density has maxima away from the nuclei, whose 0.33 electrons per formula unit belong to no atom.", "The basins leave out 2% of the cell, where the density is under 0.001 electrons per bohr³ or belongs to no atom."]}, "run_times": {"this_property": ["Our DFT code, r²SCAN single point with Bader charges (11 atoms, 7×7×7 k-mesh): 13 s on 16 vCPUs (AMD EPYC)."]}}